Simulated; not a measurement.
{"formula": "P4N3Cl11", "space_group": "R3", "property": "refractive index and optical absorption", "method": {"name": "r²SCAN+rVV10 by independent particles, moved to HSE06's gap, without excitons, local fields, phonons or spin–orbit coupling", "program": "dft", "known_error": "In our tests on three crystals of molecules or rare-gas atoms the refractive index was 6 to 9% too high, partly because their relaxed cells are denser than the measured ones."}, "notes": ["The onsets rest on HSE06's gap, which is too narrow in such crystals, and leave out excitons, which lower a real edge and so take back much of that error, or reverse it. In our two tests, that gap lay 0.3 and 0.4 eV above the measured edge of absorption.", "The remaining notes are on the crystal's structure and ground state.", "In a crystal of molecules, the gap in r²SCAN+rVV10 was typically 35 to 45% narrower than by G₀W₀ in our tests."], "values": {"refractive_index_at_long_wavelengths": 1.77, "electronic_permittivity": 3.13, "refractive_index_at_589_nm": 1.81, "refractive_index_at_589_nm_by_polarisation": {"across c": 1.8, "along c": 1.83}, "birefringence_at_long_wavelengths": 0.022, "birefringence_at_589_nm": 0.023, "abbe_number": 24, "onset_of_direct_absorption_at_1_per_μm_eV": 4.29, "onset_above_band_gap_eV": 0.01, "onset_of_direct_absorption_at_10_per_μm_eV": 4.37, "direct_absorption_at_589_nm_per_μm": 0, "efficiency_of_an_ideal_solar_cell_0.5_μm_thick_by_direct_absorption_percent": 0.0}, "structure": {"cell": {"a": 10.598, "c": 14.17}, "sites": [["P", "3a", 0, 0, 0], ["P", "9b", 0.021, 0.5441, 0.6849], ["N", "9b", 0.0536, 0.1616, 0.0362], ["Cl", "3a", 0, 0, 0.6249], ["Cl", "3a", 0, 0, 0.857], ["Cl", "9b", 0.0169, 0.729, 0.6714], ["Cl", "9b", 0.1751, 0.4106, 0.9012], ["Cl", "9b", 0.2153, 0.4466, 0.123]], "relaxed_in": "r²SCAN+rVV10", "starting_structure": "a measured one from the Crystallography Open Database"}, "ground_state": {"method": "r²SCAN+rVV10", "program": "dft", "energy_above_hull_meV_per_atom": 18, "magnetic_order": "none"}, "notes_on_the_results": {"notes": ["Every transition is moved up by 0.86 eV, which makes the least direct gap 4.28 eV, as in HSE06. That is also its band gap.", "The transition across r²SCAN+rVV10's least direct gap, at Γ, is weak: its Kane energy 2|p|²/m is 0.80 eV, as a mean over polarisations (0.00 across c and 2.4 along c). The first transition at that point whose mean Kane energy is 1 eV or more lies 0.15 eV higher. But absorption is strong just above that gap, so the transition across the least direct gap doesn't describe the edge.", "The polarisations' onsets lie close together: their spread, from where one reaches 1 per μm to where all do, is 0.07 eV.", "Up to 11 eV, the mean ε₂, smoothed by 0.1 eV, has 7 peaks, of which the lowest in energy and the most prominent are 4.0 at 4.5 eV, 2.1 at 6.1 eV, 2.5 at 7.7 eV and 2.7 at 8.8 eV."]}, "run_times": {"this_property": ["HSE06 single point with band energies (18 atoms, 3×3×3 k-mesh, bands at 3 k-points): 38 s on 16 vCPUs (Intel Xeon).", "r²SCAN+rVV10 single point with independent-particle optics (18 atoms, 50 k-points, 140 bands, k·p interpolation between the k-points): 1.7 min on 4 vCPUs (Intel Xeon).", "r²SCAN+rVV10 single point with independent-particle optics (18 atoms, 50 k-points, 1 k-point for the optics, 37 empty bands): 65 s on 4 vCPUs (Intel Xeon).", "Together these used 21 vCPU-minutes."]}}